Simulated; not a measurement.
{"formula": "Hf2Pd2GaBi", "space_group": "I-42d", "property": "refractive index and optical absorption", "method": {"name": "r²SCAN with spin–orbit coupling, by independent particles, with the shift that would give HSE06's gap without the coupling, and without excitons, local fields or phonons", "program": "dft", "known_error": "In our tests it missed 15 measured gaps of compounds of Tl, Pb or Bi by 0.4 eV on average, mostly too low, and eight refractive indices were 4% too high."}, "notes": ["Each transition is smeared by 0.1 eV, which limits how well an onset is placed.", "The onsets share the error of HSE06's gap. In our tests on nine compounds of Pd, Pt or Ir without moments, none an oxide, fluoride or chloride, HSE06 missed the measured gap by 0.3 eV on average, either way.", "The remaining notes are on the crystal's structure and ground state.", "Without spin–orbit coupling, the gap in r²SCAN of a compound of Pb, Bi or Po can be far wider than the real one, as it is in PbTe and Bi₂Te₃."], "structure": {"cell": {"a": 6.305, "c": 12.529}, "sites": [["Hf", "8c", 0, 0, 0.2428], ["Pd", "8d", 0.2382, 0.25, 0.125], ["Ga", "4a", 0, 0, 0], ["Bi", "4b", 0, 0, 0.5]], "relaxed_in": "r²SCAN", "starting_structure": "a calculated one from the Open Quantum Materials Database"}, "values": {"refractive_index_at_long_wavelengths": 4.44, "electronic_permittivity": 19.7, "refractive_index_at_589_nm": 4.97, "refractive_index_at_589_nm_by_polarisation": {"across c": 4.88, "along c": 5.14}, "birefringence_at_long_wavelengths": 0.021, "birefringence_at_589_nm": 0.258, "abbe_number": null, "onset_of_direct_absorption_at_1_per_μm_eV": 1.09, "onset_above_band_gap_eV": 0.6, "onset_of_direct_absorption_at_10_per_μm_eV": 1.4, "direct_absorption_at_589_nm_per_μm": 45, "efficiency_of_an_ideal_solar_cell_0.5_μm_thick_by_direct_absorption_percent": 9.4}, "ground_state": {"method": "r²SCAN", "program": "dft", "energy_above_hull_meV_per_atom": 11, "magnetic_order": "none"}, "notes_on_the_results": {"notes": ["Every transition is moved up by 0.08 eV, which without the coupling would make the least direct gap 0.49 eV, as in HSE06. The coupling leaves r²SCAN's least direct gap as it is. It leaves r²SCAN's band gap as it is, so the band gap is taken as the 0.49 eV in HSE06.", "Direct absorption that is under 1 per μm, but can still matter in a thick piece, begins at the least direct gap of 0.49 eV.", "The polarisations' onsets lie close together: their spread, from where one reaches 1 per μm to where all do, is 0.02 eV.", "Up to 7 eV, the mean ε₂, smoothed by 0.1 eV, has a peak of 23 at 2.6 eV.", "Light of 589 nm lies above the direct gap, so the index there is the real part of a complex one, which we haven't tested and which can change fast with the wavelength. The mean index doesn't rise from 656 nm to 486, where it is 5.13 and 4.43, so it has no Abbe number.", "Sunlight (AM1.5G) offers 66.8 mA/cm² above the band gap of 0.49 eV, of which a film 500 nm thick on a mirror, with no reflection at its front, absorbs 45.8. With only the radiative loss of a perfect absorber with that gap, a film's efficiency would be 9.4%.", "Without the coupling, by the same functional and shift, absorption would reach 1 per μm at 1.11 eV, which is 0.62 eV above its band gap of 0.49 eV; at 589 nm the absorption would be 43 per μm and the index 5.12; a film's efficiency would be 9.3%."]}, "run_times": {"this_property": ["r²SCAN single point (12 atoms, 36 k-points): 11 s on 4 vCPUs (AMD EPYC).", "HSE06 single point with band energies (12 atoms, 75 k-points, bands at 2 k-points): 55 s on 16 vCPUs (AMD EPYC).", "r²SCAN+SOC single point with band energies (12 atoms, 75 k-points, with a search for the band edges over many further k-points): 28 s on 16 vCPUs (AMD EPYC).", "r²SCAN+SOC ground state and band symmetries (12 atoms, 4×4×4 k-mesh): 87 s on 16 vCPUs (AMD EPYC).", "r²SCAN+SOC single point with independent-particle optics (12 atoms, 147 k-points, 3,969-point k-mesh for the optics, 408 bands): 18 min on 16 vCPUs (AMD EPYC).", "r²SCAN single point with independent-particle optics (12 atoms, 147 k-points, 3,969-point k-mesh for the optics, 204 bands): 2.8 min on 16 vCPUs (AMD EPYC).", "r²SCAN single point with independent-particle optics (12 atoms, 147 k-points, 204 bands, k·p interpolation between the k-points): 2.3 min on 4 vCPUs (AMD EPYC).", "Together these used 6.5 vCPU-hours."]}}